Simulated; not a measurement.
{"formula": "Tl2TiBr5Cl", "space_group": "I4mm", "property": "effective masses", "method": {"name": "r²SCAN+rVV10 without spin–orbit coupling or phonons, as the bare bands' conductivity masses, averaged over each edge's carriers at 300 K", "program": "The DFT code and BoltzTraP2 26.3.1", "known_error": "In our tests against HSE06 with spin–orbit coupling, r²SCAN's mean masses were 8% off for the electrons of 12 semiconductors and 13% off for the holes of nine, which were mostly too light."}, "notes": ["A carrier's mass is the harmonic mean over directions.", "The distance to the next band is the least at one k-point, among the states within 0.1 eV of the edge.", "Spin–orbit coupling on its heavy atoms can change the masses markedly.", "Coordinates of k are in the reciprocal axes of the conventional cell.", "The remaining notes are on the crystal's structure and ground state.", "The gap of a halide in r²SCAN+rVV10 is typically 25 to 35% too narrow, by our tests."], "caution": "Some of these results are doubtful; see the notes after them.", "values": {"electron_mass_mₑ": 1.8, "electron_masses_by_direction_mₑ": {"in the ab plane": 1.4, "along c": 4.3}, "electron_density_of_states_mass_mₑ": 2.2, "effective_density_of_conduction_states_at_300_K_per_cm3": 7.9e+19, "conduction_bottom_at": "Γ", "distance_to_the_next_conduction_band_eV": 0.02, "hole_mass_mₑ": 1.2, "hole_masses_by_direction_mₑ": {"in the ab plane": 1.4, "along c": 0.93}, "hole_density_of_states_mass_mₑ": 3.5, "effective_density_of_valence_states_at_300_K_per_cm3": 1.7e+20, "valence_top_at": "zone-boundary point k = (0.5, 0.5, 0)", "distance_to_the_next_valence_band_eV": 0.0}, "structure": {"cell": {"a": 7.256, "c": 9.91}, "sites": [["Tl", "4b", 0, 0.5, 0], ["Ti", "2a", 0, 0, 0.2539], ["Br", "2a", 0, 0, 1.0021], ["Br", "8c", 0.2446, 0.2446, 0.2496], ["Cl", "2a", 0, 0, 0.4872]], "relaxed_in": "r²SCAN+rVV10", "starting_structure": "a calculated one from the Alexandria database"}, "ground_state": {"method": "r²SCAN+rVV10", "program": "dft", "energy_above_hull_meV_per_atom": 5, "magnetic_order": "none"}, "notes_on_the_results": {"notes": ["With spin–orbit coupling the valence top is at Γ, so the holes' masses may differ from these."]}, "run_times": {"this_property": ["r²SCAN+rVV10 single point with band energies, 2 runs (9 atoms, 75 k-points): 11 s (bands at 6 k-points) and 17 s (bands at 27 k-points) on 4 vCPUs (Intel Xeon).", "r²SCAN+rVV10 single point with band energies, 4 runs (9 atoms, 75 k-points): from 13 s (bands at 155 k-points) to 38 s (bands at 320 k-points) on 16 vCPUs (Intel Xeon), summing to 95 s.", "BoltzTraP2, band interpolation and Boltzmann transport (9 atoms, 6 bands, 400 irreducible k-points): 7 s on 4 vCPUs (AMD EPYC).", "Together these used 28 vCPU-minutes."]}}